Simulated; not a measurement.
{"formula": "C7H8ClNO6", "space_group": "P-1", "property": "effective masses", "method": {"name": "r²SCAN+rVV10 without spin–orbit coupling or phonons, as the bare bands' conductivity masses, averaged over each edge's carriers at 300 K", "program": "The DFT code and BoltzTraP2 26.3.1"}, "notes": ["A carrier's mass is the harmonic mean over directions.", "The distance to the next band is the least at one k-point, among the states within 0.1 eV of the edge.", "Coordinates of k are in the reciprocal axes of the conventional cell.", "The remaining notes are on the crystal's structure and ground state.", "In a crystal of molecules, the gap in r²SCAN+rVV10 was typically 35 to 45% narrower than by G₀W₀ in our tests."], "caution": "Some of these results are doubtful; see the notes after them.", "values": {"electron_mass_mₑ": 2.3, "electron_masses_by_direction_mₑ": {"at 3° from a": 0.94, "at 5° from b": 4.9, "at 2° from the normal to the ab plane": 43}, "electron_density_of_states_mass_mₑ": 3.6, "effective_density_of_conduction_states_at_300_K_per_cm3": 1.7e+20, "conduction_bottom_at": "zone-boundary point k = (0.5, 0, −0.5)", "distance_to_the_next_conduction_band_eV": 0.01, "hole_mass_mₑ": 7.0, "hole_masses_by_direction_mₑ": {"at 9° from a": 3.4, "at 16° from the normal to the ab plane": 10, "at 22° from [110]": 30}, "hole_density_of_states_mass_mₑ": 6.6, "effective_density_of_valence_states_at_300_K_per_cm3": 4.3e+20, "valence_top_at": "zone-boundary point k = (0.5, 0, 0)", "distance_to_the_next_valence_band_eV": 0.0}, "structure": {"cell": {"a": 4.982, "b": 9.153, "c": 9.921, "alpha": 103.17, "beta": 96.81, "gamma": 97.81}, "sites": [["C", "2i", 0.0128, 0.1264, 0.2839], ["C", "2i", 0.1278, 0.1939, 0.4233], ["C", "2i", 0.141, 0.1625, 0.1757], ["C", "2i", 0.2457, 0.9852, 0.7539], ["C", "2i", 0.3721, 0.296, 0.4537], ["C", "2i", 0.3842, 0.2646, 0.2088], ["C", "2i", 0.5032, 0.3321, 0.3463], ["H", "2i", 0.027, 0.166, 0.507], ["H", "2i", 0.053, 0.1107, 0.0674], ["H", "2i", 0.2899, 0.6375, 0.8726], ["H", "2i", 0.3048, 0.5891, 0.6307], ["H", "2i", 0.4037, 0.3643, 0.0436], ["H", "2i", 0.463, 0.3469, 0.5618], ["H", "2i", 0.5222, 0.0881, 0.6765], ["H", "2i", 0.4811, 0.7976, 0.9828], ["O", "2i", 0.0146, 0.336, 0.9442], ["O", "2i", 0.023, 0.4647, 0.7613], ["O", "2i", 0.1632, 0.7963, 0.29], ["O", "2i", 0.3467, 0.0167, 0.6448], ["O", "2i", 0.3552, 0.04, 0.8756], ["O", "2i", 0.398, 0.6138, 0.1661], ["N", "2i", 0.5161, 0.3003, 0.0935], ["Cl", "2i", 0.1301, 0.6512, 0.187]], "relaxed_in": "r²SCAN+rVV10", "starting_structure": "a measured one from the Crystallography Open Database"}, "ground_state": {"method": "r²SCAN+rVV10", "program": "dft", "energy_above_hull_meV_per_atom": 500, "magnetic_order": "none"}, "notes_on_the_results": {"notes": ["The remaining notes are on the crystal's structure and ground state.", "Its volume ends 6% smaller than in the measured structure from which it began. The calculation leaves out thermal and zero-point expansion."], "on_the_method": {"known_error": "We have no test on crystals of molecules or on bands as narrow as its holes', whose masses depend strongly on the functional, and whose real carriers often hop as small polarons."}}, "run_times": {"this_property": ["r²SCAN+rVV10 single point with band energies, 5 runs (46 atoms, 24 k-points): from 12 s (bands at 74 k-points) to 32 s (bands at 320 k-points) on 16 vCPUs (AMD EPYC), summing to 99 s.", "BoltzTraP2, band interpolation and Boltzmann transport (46 atoms, 7 bands, 585 irreducible k-points): 7 s on 4 vCPUs (AMD EPYC).", "Together these used 27 vCPU-minutes."]}}